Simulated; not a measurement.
{"formula": "C7H6CuN4", "space_group": "Cmcm", "property": "refractive index and optical absorption", "method": {"name": "r²SCAN+rVV10 by independent particles, moved to HSE06's gap, without excitons, local fields, phonons or spin–orbit coupling", "program": "dft", "known_error": "We have no test on magnets, and in our tests on 54 other crystals with direct gaps over 1.2 eV, it missed the refractive index measured below the gap by 3% on average."}, "notes": ["The onsets share the error of HSE06's gap. In our tests on 44 magnetic insulators of 3d metals, HSE06 missed the measured gap, mostly an edge of absorption, by 0.7 eV on average, and was usually too wide.", "Coordinates of k are in the reciprocal axes of the conventional cell.", "The remaining notes are on the crystal's structure and ground state.", "Without a U, the gap in r²SCAN+rVV10 of a compound with moments on an open d shell can be several times too narrow.", "r²SCAN+rVV10 can choose the wrong magnetic order, or give one to a crystal that really has none."], "caution": "Some of these results are doubtful; see the notes after them.", "values": {"refractive_index_at_long_wavelengths": 1.72, "electronic_permittivity": 2.98, "refractive_index_at_589_nm": 1.76, "refractive_index_at_589_nm_by_polarisation": {"along a": 1.77, "along b": 1.62, "along c": 1.87}, "birefringence_at_long_wavelengths": 0.218, "birefringence_at_589_nm": 0.245, "abbe_number": 29, "onset_of_direct_absorption_at_1_per_μm_eV": 3.78, "onset_above_band_gap_eV": 0.01, "onset_of_direct_absorption_at_10_per_μm_eV": 3.78, "direct_absorption_at_589_nm_per_μm": 0, "efficiency_of_an_ideal_solar_cell_0.5_μm_thick_by_direct_absorption_percent": 0.3}, "structure": {"cell": {"a": 8.863, "b": 11.738, "c": 7.28}, "sites": [["Cu", "4a", 0, 0, 0], ["C", "4c", 0, 0.2652, 0.25], ["C", "8g", 0.1417, 0.3348, 0.25], ["C", "16h", 0.2219, 0.376, 0.0996], ["N", "16h", 0.1576, 0.0645, 0.6576], ["H", "8f", 0, 0.2095, 0.1289], ["H", "16h", 0.1994, 0.3665, 0.5454]], "relaxed_in": "r²SCAN+rVV10", "starting_structure": "a measured one from the Crystallography Open Database"}, "ground_state": {"method": "r²SCAN+rVV10", "program": "dft", "energy_above_hull_meV_per_atom": 271, "magnetic_order": "antiferromagnetic"}, "notes_on_the_results": {"notes": ["Every transition is moved up by 2.02 eV, which makes the least direct gap 3.78 eV, as in HSE06. That is also its band gap, to within 0.02 eV.", "The transition across r²SCAN+rVV10's least direct gap, at a point near k = (0.46, 0.06, 0.5), is weak: its Kane energy 2|p|²/m is 0.17 eV, as a mean over polarisations (0.00 along a, 0.01 along b and 0.51 along c). No transition at that point up to 3.0 eV higher has a mean Kane energy of 1 eV. But absorption is strong just above that gap, so the transition across the least direct gap doesn't describe the edge.", "Some polarisation reaches 1 per μm at 3.78 eV, but from 4.00 to 4.26 eV none does, and only at 4.31 eV do they all. By axis, it is first reached at 4.31 eV along a, 3.80 eV along b and 3.78 eV along c. In between, the strongest absorption falls back to 0.00 per μm, at 4.12 eV.", "Up to 11 eV, the mean ε₂, smoothed, has peaks of 0.26 at 4.9 eV, 5.3 at 7.1 eV and 1.4 at 10.7 eV.", "The shift exceeds the gap that it corrects, so the strength of the absorption near the edge is uncertain. Where that absorption is strong, the index is uncertain too, even at long wavelengths. In a magnet one shift for all transitions is crude, and those within an ion's own shell, which colour many such crystals, are missing. Local fields would lower the index and the absorption most for light polarised perpendicular to its layers. In our tests on four layered semiconductors, that index less the one within the layers was 0.2 to 0.6 too high, so a large birefringence may be half the real one, and a small one many times too small or of the wrong sign.", "A weaker band lies below the main absorption, and the onset at 1 per μm may be either's."]}, "run_times": {"this_property": ["HSE06 single point with band energies (36 atoms, 3×3×3 k-mesh, bands at 6 k-points, spin-polarised): 68 s on 16 vCPUs (AMD EPYC).", "r²SCAN+rVV10 single point with independent-particle optics, 2 runs (36 atoms, 5×5×5 k-mesh, spin-polarised): 56 s (1 k-point for the optics, 48 empty bands) and 9.0 min (90 empty bands) on 16 vCPUs (AMD EPYC).", "Together these used 3.0 vCPU-hours."]}}